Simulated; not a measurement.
{"formula": "AgIn4AlSe8", "space_group": "P-42m", "property": "large polarons", "method": {"name": "r²SCAN+rVV10, by Fröhlich's model and Feynman's solution of it, from the band masses, the Born charges and the vibrations at Γ, with the response to a field in r²SCAN", "program": "dft", "known_error": "In our tests on six simple semiconductors and halides, the electrons' coupling lay within 20% of the value that follows from measurements in five (listed by Devreese, arXiv:cond-mat/0004497) and was half of it in CuCl (whose measured phonon we took from memory), and holes, edges of d or f bands and compounds of Pb, Bi or Po weren't tested."}, "notes": ["Spin–orbit coupling is left out. Where an edge is made of the levels of In or Se, other than s levels, it can change that carrier's mass severalfold, and the other values change with the mass.", "Masses are in electron masses, at the polar phonons' energy from each band edge, and α is the Fröhlich coupling. The model leaves out short-range forces, which can trap a carrier whatever its α.", "The remaining notes are on the crystal's structure and ground state.", "r²SCAN+rVV10 puts Cu's and Ag's filled d levels too high, so such a compound's gap is typically 0.6 to 1.1 eV too narrow, and can close."], "caution": "Some of these results are doubtful; see the notes after them.", "structure": {"cell": {"a": 5.8, "c": 11.512}, "sites": [["Ag", "1a", 0, 0, 0], ["In", "4m", 0, 0.5, 0.2527], ["Al", "1b", 0.5, 0.5, 0.5], ["Se", "4n", 0.2423, 0.2423, 0.3992], ["Se", "4n", 0.2727, 0.2727, 0.8792]], "relaxed_in": "r²SCAN+rVV10", "starting_structure": "a calculated one, made by putting other elements into a structure from the Materials Project or the Crystallography Open Database and relaxing it with the learned potential PET-OMat"}, "values": {"electron_frohlich_coupling": null, "electron_polaron_binding_meV": null, "electron_polaron_mass_m_e": null, "hole_frohlich_coupling": null, "hole_polaron_binding_meV": null, "hole_polaron_mass_m_e": null, "mean_longitudinal_polar_phonon_meV": null}, "ground_state": {"method": "r²SCAN+rVV10", "program": "dft", "energy_above_hull_meV_per_atom": 12, "magnetic_order": "none"}, "notes_on_the_results": {"notes": ["A polar vibration is so soft that the coupling depends on small errors in the forces. The lowest polar one lies at 33 cm⁻¹, and its kinetic energy is 47% Ag, 40% Se and 12% In. Adding (2.5 meV)² to the square of each vibration's energy changes the coupling by more than our limit of 8%.", "ε∞ is 6.91 and ε₀ is 10.6, and 1/ε∞ − 1/ε₀, as a mean over directions, is 0.0504. The longitudinal polar modes that screen most lie between 6 and 40 meV. One mean stands for them only roughly. Of all this, only ε∞ counts as a value.", "Electrons, at Γ: the conductivity mass is 0.15, and α uses ⟨√m⟩² = 0.15. Summed over the polar modes, α is 0.54, and with a mean phonon of 20 meV the length √(ħ/2mω) is 35.4 Å. The polaron is bound by 11.0 meV, and its mass is 0.17. None of these numbers for the electrons counts as a value, since they rest on that soft vibration.", "Holes, at A: the conductivity mass is 1.3, and α uses ⟨√m⟩² = 1.8, over 2 bands. Summed over the polar modes, α is 1.82, and with a mean phonon of 20 meV the length √(ħ/2mω) is 10.4 Å. The polaron is bound by 37.5 meV, and its mass is 2.1. With the band's anisotropy, the coupling is taken to add to the polaron's mass as α = 2.34 would in a round band. The bands' mixing, which is left out, would make the polaron heavier. By direction and band, the masses run from about 0.37 to 6.5 or more, so one mass stands for them only roughly. Another valley at Γ, 0.14 eV further from the gap, is left out. None of these numbers for the holes counts as a value, since they rest on that soft vibration.", "With so narrow a calculated gap, ε∞ and a light band's mass can be far off, and the polarons' values with them."]}, "run_times": {"this_property": ["r²SCAN+rVV10 finite-difference Γ-point phonons with their ground state (14 atoms, 64 k-points): 1.9 min on 16 vCPUs (AMD EPYC).", "r²SCAN DFPT permittivity and Born charges with their ground state (14 atoms, 64 k-points, 216-point k-mesh for the density and further k-points of its own for the field's response): 2.0 min on 16 vCPUs (AMD EPYC).", "r²SCAN+rVV10 single point with band energies, 2 runs (14 atoms, 64 k-points, bands at 49 k-points): 14 to 17 s each on 16 vCPUs (AMD EPYC).", "r²SCAN+rVV10 single point with band energies, 2 runs (14 atoms, 64 k-points, bands at 3 k-points): 22 to 23 s each on 4 vCPUs (AMD EPYC).", "Together these used 75 vCPU-minutes."]}}